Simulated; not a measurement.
{"formula": "K2Mg(CO3)2", "space_group": "R-3m", "property": "relaxed structure and ground state", "method": {"name": "BLYP", "program": "dft", "in_general": "The crystal is relaxed with density functional theory in a plane-wave PAW code, using BLYP, a GGA functional, with spin. DFT starts from a learned potential's guess (PET-MAD or PET-OMat) where that lies near the starting structure, and from the starting structure too where the guess goes far. A few collinear magnetic orders are tried wherever a moment survives, and the relaxation keeps the starting symmetry unless such an order lowers it. All this is at 0 K, for perfectly ordered crystals, without zero-point energy, spin–orbit coupling, a Hubbard U or long-range dispersion forces."}, "values": {"volume_Å3_per_atom": 13.05, "density_g_per_cm3": 2.57, "formation_energy_eV_per_atom": -1.941, "band_gap_eV": 4.12, "least_direct_gap_eV": 4.12, "magnetic_order": "none"}, "structure": {"cell": {"a": 5.232, "c": 18.165}, "sites": [["K", "6c", 0, 0, 0.2115], ["Mg", "3a", 0, 0, 0], ["C", "6c", 0, 0, 0.402], ["O", "18h", 0.1437, 0.8563, 0.5966]], "relaxed_in": "BLYP", "starting_structure": "a calculated one from the Materials Project", "before_relaxation": {"space_group": "R-3m", "cell": {"a": 5.16, "c": 17.102}, "sites": [["K", "6c", 0, 0, 0.2105], ["Mg", "3a", 0, 0, 0], ["C", "6c", 0, 0, 0.4041], ["O", "18h", 0.1446, 0.8554, 0.5947]]}}, "notes_on_the_results": {"notes": ["Relaxed K₂Mg(CO₃)₂: space group R-3m, 11 atoms in the primitive cell, 13.05 Å³ per atom, 2.57 g/cm³", "Neighbours: K has 9 O (6 at 2.79 and 3 at 3.09 Å), 4 C (3 at 3.17 and 1 at 3.46 Å) and 3 K at 3.43 Å [3 more C at 3.98 Å]. Mg has 6 O at 2.14 Å [MgO₆ octahedron]. C has 3 O at 1.30 Å and 4 K (3 at 3.17 and 1 at 3.46 Å). O has 1 C at 1.30 Å, 1 Mg at 2.14 Å and 3 K (2 at 2.79 and 1 at 3.09 Å). The shortest K–Mg distance is 3.74 Å.", "Formation energy: −1.941 eV per atom, from bcc K (space group Im-3m), hcp Mg (space group P6_3/mmc), graphite (space group P6_3/mmc) and O₂ molecules.", "Magnetism: no moments survive from a start with parallel spins.", "Band gap (BLYP): 4.12 eV, direct, at Γ."]}, "run_times": {"this_calculation": ["BLYP single point, 2 runs (11 atoms): 5 s (108 k-points, spin-polarised) and 6 s (245 k-points) on 4 vCPUs (AMD EPYC).", "BLYP relaxation, 2 runs (11 atoms, 108 k-points): 4 s (2 steps) and 8 s (8 steps) on 4 vCPUs (AMD EPYC).", "BLYP single point with band energies, 2 runs (11 atoms, 108 k-points): 4 s (bands at 13 k-points) and 9 s (bands at 60 k-points) on 4 vCPUs (AMD EPYC).", "Together these used 2.4 vCPU-minutes."]}}